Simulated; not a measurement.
{"reaction": "In(OEt)3 → In(OEt)2 + OEt", "what": "Loss of OEt from triethoxoindium as a radical, in the gas", "ligands": {"OEt": "ethoxo"}, "about": "Each species is calculated as one uncharged molecule in vacuum, in its lowest form found, whatever its form in a real solid, liquid or vapour. Molecules are chosen to fill series, and some have never been made.", "series": ["Loss of OEt from M(OEt)3 as a radical, in the gas", "Loss of X from InX3 as a radical, in the gas", "Loss of OEt from In(OEt)Z2 as a radical, in the gas"], "method": {"program": "The DFT code, in Gaussian basis sets, with all electrons and scalar relativity (X2C).", "structures": "Shapes, conformers and spins were searched with the learned potential OrbMol-v2. The lowest few of each spin were then relaxed in PBE0-D3(BJ), which also gave the harmonic vibrations. That used x2c-TZVPPall on C and H, and the energies' basis on other atoms.", "energies": "Single points on those structures, each with a search for lower electronic states, in x2c-TZVPPall (quadruple zeta from K on) with added diffuse functions, and with no counterpoise correction. Open shells are unrestricted, and so is a singlet where that lowers it. Each species has the spin that is lowest in ωB97M-V, which is the main method. ωB97M(2) is a double hybrid.", "CCSD(T)": "On restricted Hartree–Fock orbitals, in x2c-TZVPPall, plus MP2's change on going to x2c-QZVPPall with added diffuse functions. Hf to Hg instead have cc-pwCVTZ-PP and cc-pwCVQZ-PP, with core potentials. The valence is correlated, with any shells just under it, and the rest is frozen. It isn't extrapolated to a complete basis.", "thermal_terms": "An ideal gas at 1 bar, of rigid rotors with PBE0-D3(BJ)'s unscaled harmonic vibrations. The entropy of modes under about 100 cm⁻¹ is damped by Grimme's formula. Only one conformer counts, so entropies and free energies of floppy molecules are rough. All the methods share these terms, and the spin–orbit shift.", "charges_and_bond_orders": "Intrinsic charges and spin populations come from the DFT code's own form of intrinsic atomic orbitals, and bond orders are Wiberg–Mayer indices in similar orbitals.", "spin_orbit_coupling": "Its shift is that of self-consistent two-component PBE0, in a triple-zeta basis with spin–orbit core potentials on heavy atoms. A light degenerate radical has its first-order lowering instead, and a free F, Cl or Br atom has its hydride's shift plus that lowering (an atom's from the DFT code's built-in PBE atom)."}, "check_against_measurements": "This reaction counts as unchecked, as the check had too few cases like it. On 36 measured main-group bond enthalpies (nearly all to H, halogens or alkyls, and none of them to Ga or In), ωB97M-V is off by a mean of 10 kJ/mol (3.1%), and passes the marks that were set beforehand.", "check_of_the_search": "Of 139 random reactions that were searched again, with 2.5 times the effort and other random starts, 0 of 263 species and 2 of 32 saddles came out over 4 kJ/mol lower. The largest fall in a barrier was 41 kJ/mol (13%). The reaction enthalpies moved by a mean of 0.1 kJ/mol (0.04%). That leaves out 1 whose repeat hadn't ended.", "products_less_reactants": {"enthalpy_at_298_K_kJ_per_mol": {"ωB97M-V": 286.6, "PBE0-D3(BJ)": 262.9, "r²SCAN-D4": 256.5, "ωB97M(2)": 296.2, "CCSD(T)": 300.5}, "agreement": "The 5 values agree on its sign. They span 44 kJ/mol, or 15% of ωB97M-V's.", "its_parts_kJ_per_mol": {"ωB97M-V electronic energy": 301.9, "spin–orbit shift": 0.0, "PBE0-D3(BJ) zero-point energy": -17.4, "heating to 298 K": 2.1}, "PBE0-D3(BJ)_entropy_at_298_K_J_per_mol_K": 192, "ωB97M-V_Gibbs_energy_at_1_bar_kJ_per_mol": {"298 K": 229, "500 K": 188, "700 K": 147}, "D3(BJ)_dispersion's_part_of_PBE0's_value_kJ_per_mol": 11.4}, "the_broken_bond_in_PBE0-D3(BJ)": {"ligand": "OEt", "distances_Å": {"In–O": 1.979}, "bond_order": 0.78, "relaxed_force_constant_N_per_m": 288, "ligand's_intrinsic_charge_e": -0.44, "ligand's_Bader_charge_e": -0.61, "electronic_energy_to_part_the_unrelaxed_fragments_kJ_per_mol": 294, "their_relaxation_afterwards_kJ_per_mol": {"the rest": -10, "the ligand": -6}}, "ceilings_on_the_rate": {"method": "A rough ceiling, as no path was searched: the equilibrium constant, times the rate at which the two products would rejoin if every collision of hard spheres 5 Å across did so, and at most kT/h. A barrier to rejoining, a change of spin or the need to line up makes the real rate lower, perhaps by powers of ten. It's the forward rate alone, in the high-pressure limit, so a small molecule at a reactor's pressure can be far slower, and a surface far faster. The rates aren't checked against measurements, and an error of 10 kJ/mol changes one 8-fold at 300 °C. The methods share their entropies, whose error can be tenfold too, and isn't in the spread.", "200 °C": {"log10_of_the_rate_per_s": {"ωB97M-V": -11.6, "PBE0-D3(BJ)": -9.0, "r²SCAN-D4": -8.2, "ωB97M(2)": -12.6, "CCSD(T)": -13.1}, "spread_across_methods_in_powers_of_ten": 4.9, "in_ωB97M-V": {"set_by": "the products' parting", "ΔH_kJ_per_mol": 286, "log10_of_the_prefactor_of_exp(−ΔH/RT)_per_s": 20.0}}, "300 °C": {"log10_of_the_rate_per_s": {"ωB97M-V": -6.0, "PBE0-D3(BJ)": -3.9, "r²SCAN-D4": -3.3, "ωB97M(2)": -6.9, "CCSD(T)": -7.3}, "spread_across_methods_in_powers_of_ten": 4.0, "in_ωB97M-V": {"set_by": "the products' parting", "ΔH_kJ_per_mol": 285, "log10_of_the_prefactor_of_exp(−ΔH/RT)_per_s": 20.0}}, "400 °C": {"log10_of_the_rate_per_s": {"ωB97M-V": -2.1, "PBE0-D3(BJ)": -0.3, "r²SCAN-D4": 0.2, "ωB97M(2)": -2.8, "CCSD(T)": -3.2}, "spread_across_methods_in_powers_of_ten": 3.4, "in_ωB97M-V": {"set_by": "the products' parting", "ΔH_kJ_per_mol": 284, "log10_of_the_prefactor_of_exp(−ΔH/RT)_per_s": 19.9}}}, "species": [{"species": "In(OEt)3", "name": "triethoxoindium", "formula": "C6H15InO3", "spin": "singlet", "starts_relaxed": {"by the learned potential": 56, "by DFT, until clearly higher": 3}, "in_PBE0-D3(BJ)": {"bonds_to_the_centre": [{"ligand": "OEt", "count": 3, "distances_Å": {"In–O": 1.979}, "bond_order": 0.78, "relaxed_force_constant_N_per_m": 288, "ligand's_intrinsic_charge_e": -0.44}], "angles_degrees": {"O–In–O": [120]}, "centre's_charge_e": {"intrinsic": 1.32, "Bader": 1.82}, "dipole_moment_D": 0.14, "highest_filled_level_eV": -7.54, "orbital_gap_eV": 5.98, "zero_point_energy_kJ_per_mol": 549.7, "entropy_at_298_K_J_per_mol_K": 520, "strongest_harmonic_infrared_bands_[cm⁻¹,km/mol]": [[553, 148], [1101, 196], [1133, 453], [2995, 241], [3103, 91]], "atoms_Å": "In 0.000 0.000 0.000; C -1.530 -0.764 2.844; C -2.329 -0.960 1.574; O -1.907 -0.133 0.514; H -1.575 0.279 3.167; H -0.482 -1.043 2.693; H -1.920 -1.387 3.653; H -3.381 -0.716 1.759; H -2.294 -2.017 1.279; C -1.462 1.303 -2.685; C -0.367 2.125 -2.042; O 0.571 1.347 -1.333; H -1.035 0.556 -3.358; H -2.065 0.793 -1.926; H -2.137 1.936 -3.265; H 0.196 2.661 -2.815; H -0.814 2.885 -1.388; C 3.275 0.233 0.635; C 2.697 -1.155 0.462; O 1.329 -1.235 0.790; H 4.345 0.241 0.417; H 3.133 0.580 1.661; H 2.796 0.943 -0.048; H 3.216 -1.857 1.125; H 2.873 -1.501 -0.566"}}, {"species": "In(OEt)2", "name": "diethoxoindium", "formula": "C4H10InO2", "spin": "doublet", "⟨S²⟩_in_ωB97M-V": 0.759, "starts_relaxed": {"by the learned potential": 32, "by DFT, until clearly higher": 3}, "in_PBE0-D3(BJ)": {"bonds_to_the_centre": [{"ligand": "OEt", "count": 2, "distances_Å": {"In–O": 2.015}, "bond_order": 0.83, "relaxed_force_constant_N_per_m": 220, "ligand's_intrinsic_charge_e": -0.41}], "angles_degrees": {"O–In–O": [109]}, "centre's_charge_e": {"intrinsic": 0.82, "Bader": 1.16}, "centre's_intrinsic_spin_population": 0.58, "dipole_moment_D": 2.52, "highest_filled_level_eV": -6.15, "orbital_gap_eV": 2.67, "zero_point_energy_kJ_per_mol": 363.2, "entropy_at_298_K_J_per_mol_K": 433, "strongest_harmonic_infrared_bands_[cm⁻¹,km/mol]": [[1132, 203], [1372, 113], [1396, 85], [2983, 200], [3101, 109]], "atoms_Å": "In 0.000 0.000 0.000; C -1.950 1.993 2.206; C -0.438 1.967 2.293; O 0.121 0.759 1.862; H -2.278 1.922 1.164; H -2.352 2.921 2.620; H -2.378 1.154 2.757; H -0.133 2.096 3.340; H -0.020 2.823 1.744; C 2.011 -2.075 -2.072; C 0.977 -2.661 -1.132; O 0.746 -1.872 -0.002; H 2.220 -2.754 -2.902; H 2.944 -1.881 -1.539; H 1.655 -1.129 -2.495; H 1.332 -3.634 -0.767; H 0.047 -2.861 -1.683"}}, {"species": "OEt", "name": "ethoxyl radical", "formula": "C2H5O", "smiles": "CC[O]", "spin": "doublet", "⟨S²⟩_in_ωB97M-V": 0.754}], "run_times": ["search over shapes, conformers and spins, with the learned potential OrbMol-v2, 3 runs (8 to 25 atoms): 22 to 243 s each on 4 vCPUs (AMD EPYC).", "PBE0-D3(BJ) relaxations and vibrations, in the DFT code (25 atoms): 238 s on 16 vCPUs (AMD EPYC).", "single points in four functionals, with PBE0's charges and bond orders, in the DFT code (25 atoms): 125 s on 16 vCPUs (AMD EPYC).", "PBE0-D3(BJ) relaxations and vibrations, in the DFT code (17 atoms): 330 s on 8 vCPUs (AMD EPYC).", "single points in four functionals, with PBE0's charges and bond orders, in the DFT code (17 atoms): 94 s on 8 vCPUs (AMD EPYC).", "PBE0-D3(BJ) relaxations and vibrations, in the DFT code (8 atoms): 45 s on 4 vCPUs (AMD EPYC).", "single points in four functionals, with PBE0's charges and bond orders, in the DFT code (8 atoms): 31 s on 4 vCPUs (AMD EPYC).", "PBE0 single points without and with spin–orbit coupling, in the DFT code (25 atoms): 18 s on 8 vCPUs (AMD EPYC).", "CCSD(T) in a triple-zeta basis, and MP2 in a quadruple-zeta one, in the DFT code (25 atoms): 28 s on one H200.", "PBE0 single points without and with spin–orbit coupling, in the DFT code, 2 runs (8 to 17 atoms): 19 to 103 s each on 4 vCPUs (AMD EPYC).", "CCSD(T) in a triple-zeta basis, and MP2 in a quadruple-zeta one, in the DFT code, in which at least one calculation stopped for want of memory (17 atoms): 101 s on 16 vCPUs (AMD EPYC).", "CCSD(T) in a triple-zeta basis, and MP2 in a quadruple-zeta one, in the DFT code (17 atoms): 664 s on 32 vCPUs (Intel Xeon).", "CCSD(T) in a triple-zeta basis, and MP2 in a quadruple-zeta one, in the DFT code (8 atoms): 27 s on 8 vCPUs (AMD EPYC).", "PBE0-D3(BJ) single points of the two unrelaxed fragments, in the DFT code (17 atoms): 13 s on 8 vCPUs (AMD EPYC)."]}